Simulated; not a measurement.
{"formula": "Hf2TiS6", "space_group": "C2/m", "property": "point defect", "of": {"defect": "Al on Ti's site"}, "method": {"name": "DD-RSH-CAM supercell at one k-point, with the atoms held where r²SCAN+rVV10 left them after a search in PBEsol, and corrected for its size", "program": "VASP 6.6.1, with our DFT code for the band gap and the permittivities, and pydefect 0.10.1 for the correction", "known_error": "Four deep acceptors' levels were 0.4 to 1.2 eV deeper than measured."}, "notes": ["Charges from +1 to −1 were calculated, in a supercell of 54 atoms whose images lie 10.7 Å apart. There, at one mean-value k-point, away from Γ, VASP relaxed ten defect structures with PBEsol, and then, with r²SCAN+rVV10, the best at each charge that the defect held. A relaxation stops, often at its first step in the second functional, once it is predicted to gain under 4 meV more in the first or 8 meV in the second, and that gain is counted. One that runs out of steps may have up to 50 meV left. The size correction (after Kumagai and Oba) uses a static permittivity of 6 to over 200 by axis.", "VASP then ran DD-RSH-CAM on three of the defect's structures and on the perfect cell, with the atoms held. Those are the states that were stable in r²SCAN or might become so, and the hybrid hasn't tested any other charge. The valence-band top is the perfect cell's highest level, moved by r²SCAN's step from its k-point to the true top, and the gap of 1.5 eV is DD-RSH-CAM's by our DFT code. These values leave out spin–orbit coupling, which hardly changes the ground state's gap. DD-RSH-CAM's share of exact exchange falls from 100% at short range to 11% at long range, which is the inverse of the crystal's electronic permittivity, and is half way between at 0.4 Å. Where a band edge is made of d levels whose shell isn't full, DD-RSH-CAM's gap can be far too wide: by 1 to 3 eV in the monoxides from MnO to NiO (Liu et al., 2020, J. Phys.: Condens. Matter 32, 015502). In our tests it is 0.7 eV too wide in TiO₂, whose shell is empty, and in LiCoO₂, whose cobalt has no moment, it is 6.5 eV where HSE06 gives 4.2.", "This Al has no valence electron left to give once the defect's charge is −1, so at +1 the further holes are on the host's atoms. Only the nearest neighbours are listed, so longer bonds may be left out."], "caution": "Some of these results are doubtful; see the notes after them.", "values": {"host_band_gap_eV": 1.52, "stable_charges": [1, -1], "further_charges_may_be_stable": true, "transition_levels": [{"charges": "+1/-1", "above_valence_band_eV": 0.08, "below_conduction_band_eV": 1.44}]}, "structure": {"cell": {"a": 13.21, "b": 3.564, "c": 8.495, "beta": 105.65}, "sites": [["Hf", "4i", 0.3342, 0, 0.6719], ["Ti", "2a", 0, 0, 0], ["S", "4i", 0.0262, 0, 0.2949], ["S", "4i", 0.306, 0, 0.3623], ["S", "4i", 0.3689, 0, 0.9778]], "relaxed_in": "r²SCAN+rVV10", "starting_structure": "a calculated one from the Alexandria database"}, "ground_state": {"method": "r²SCAN+rVV10", "program": "our DFT code", "energy_above_hull_meV_per_atom": 14, "magnetic_order": "none"}, "notes_on_the_results": {"notes": ["As the Fermi level rises through the gap, the defect's charge goes from +1 to −1. (+1/−1) lies 0.08 eV above the valence-band top and 1.44 eV below the conduction-band bottom. It takes more than one electron at once, but there the charge 0 lies 0.07 eV higher by a hydrogen-like estimate, so near that a negative U isn't shown.", "Counting from the valence-band top, the study from r²SCAN+rVV10's energies, in HSE06's gap of 1.3 eV, has (0/−1) shallow, under 0.01 eV from the valence-band top by a hydrogen-like model.", "At a charge of −1, it has 6 S at 2.41 to 2.46 Å, where Ti had 6 S at 2.45 Å. At a charge of +1, it has 4 S at 2.24 to 2.29 Å, where Ti had 6 S at 2.45 Å (of which 2 S are now 3.08 to 3.39 Å away), and lies 0.8 Å off the site, and one S atom has moved 1.2 Å towards the defect's site, and two S have formed a bond of 2.10 Å.", "A charge of 0 came out stable in r²SCAN, and here its energy is only an estimate, so the level that skips it may be false.", "The level (+1/−1) lies so near the valence-band top that the charge +1 may not be stable.", "The remaining notes are on the crystal's structure and ground state.", "At its size, the gap in r²SCAN+rVV10 is typically 20 to 40% too narrow, by our tests, and can be under half the real one."]}, "run_times": {"this_property": ["Our DFT code, r²SCAN DFPT permittivity and Born charges with their ground state (9 atoms, 225 k-points, further k-points of its own for the field's response): 39 s on 16 vCPUs (AMD EPYC).", "Our DFT code, RPA@r²SCAN dielectric matrix at one q-point with its ground state (9 atoms, 3 k-points, 803 empty bands, 150 eV screening cutoff): 11 s on 16 vCPUs (AMD EPYC).", "Our DFT code, DD-RSH-CAM single point (9 atoms, 96 k-points): 64 min on 16 vCPUs (Intel Xeon).", "Our DFT code, DD-RSH-CAM's screened stand-in single point with band energies (9 atoms, 96 k-points, bands at 8 k-points): 2.5 h on 16 vCPUs (Intel Xeon).", "Our DFT code, r²SCAN single point, 2 runs (9 atoms): 7 s (60 k-points) and 16 s (225 k-points) on 4 vCPUs (AMD EPYC).", "Our DFT code, r²SCAN single point with band energies (9 atoms, 120 k-points, bands at 206 k-points): 10 s on 16 vCPUs (AMD EPYC).", "Our DFT code, r²SCAN single point with band energies (9 atoms, 120 k-points, bands at 52 k-points): 15 s on 4 vCPUs (AMD EPYC).", "Our DFT code, HSE06 single point with band energies (9 atoms, 96 k-points, bands at 8 k-points): 60 min on 16 vCPUs (AMD EPYC).", "Our DFT code, r²SCAN single point with band energies (9 atoms, 135 k-points, bands at 4 k-points): 9 s on 4 vCPUs (AMD EPYC).", "Our DFT code, r²SCAN DFPT Γ-point phonons, permittivity and Born charges with their ground state (9 atoms, 225 k-points, further k-points of its own for the field's response): 67 s on 16 vCPUs (AMD EPYC).", "Our DFT code, r²SCAN DFPT Γ-point phonons with their ground state (9 atoms, 960 k-points): 1.7 min on 16 vCPUs (AMD EPYC).", "pydefect, finite-size charge corrections, 18 runs: 2 to 5 s each on 4 vCPUs, summing to 55 s.", "Its runs, timed or not, include those on the perfect crystal, and the semilocal search for the defect's structures."]}}